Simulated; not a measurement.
{"fragment": "AlHCl", "formula": "AlHCl", "face": "Al₃Sc(111)", "about": "Part of a network of reactions for the thermal atomic layer deposition of Al3Sc on itself. The slab was cut from the crystal at rev-vdW-DF2's lattice (a = 4.094 Å), and is 7.3 Å thick, with its lowest 50% of atoms held and Al and Sc outermost. In rev-vdW-DF2 it had the lowest surface energy of 9 endings of 5 low-index faces that aren't polar, each in its smallest cell, at chemical potentials midway between those of the film's equilibria with its two neighbouring solids. In rev-vdW-DF2's tests of this slab with Cl, CO and an adatom, a finer k-mesh than the energies' moved an energy of adsorption by up to 0.03 eV (2.3%), a wider cell (where the site was the same) by 0.04 eV (2.8%), and more held layers by 0.11 eV (7.6%), where the percentages are of those energies' mean size.", "method": "Plane-wave PAW DFT. rev-vdW-DF2 made the structures and vibrations, from starts that learned potentials proposed, and r²SCAN+rVV10, optB88-vdW and RPBE are single points on those structures. optB88-vdW is close kin to rev-vdW-DF2, so their agreement shows little, and RPBE has no dispersion, so it binds large fragments too weakly. A star marks what is adsorbed. Each fragment is alone in its cell on a clean face, where a film that grows is crowded and rough. Energies are electronic, with no zero-point energy unless they say so. The slab is Al48Sc16, with its lowest 32 atoms held, in a cell of 1.16 nm² by 25 Å, with a dipole correction. Its k-mesh is 2×2 shifted for structures and 3×3 shifted for energies, which are extrapolated from a Gaussian smearing of 0.2 eV. Each energy had a search for lower electronic states. rev-vdW-DF2's also tested for a magnet, and the other methods have spin only where it found one. Free molecules and solids were relaxed in rev-vdW-DF2 too, in cells and meshes of their own, and each method has one cutoff for them and the slab. Atoms count as bonded within 1.22 times the sum of their covalent radii plus 0.1 Å, and hollows of different stacking aren't told apart. Wavenumbers are with the slab held still, so by the reduced mass the stretch of a bond to one of its atoms is too low, by up to about half where that atom is much the lighter.", "search": "The learned potential PET-MAD relaxed 40 starts, which were made by docking it at random sites. It then tried 16 changes to the lowest. Another learned potential relaxed 96 more starts. DFT relaxed 5 of the proposed structures.", "known_errors": ["Against 9 binding energies of H, O and small molecules on Ru, Rh and Ir, derived from measurements, the mean absolute error was 0.33 eV (29% of the mean size) in rev-vdW-DF2, 0.49 (43%) in r²SCAN+rVV10, 0.33 (29%) in optB88-vdW and 0.29 (25%) in RPBE. In rev-vdW-DF2, all of them were too strong. RPBE's error is mostly that of NH₃ and two alkanes, which it binds too weakly or not at all. In rev-vdW-DF2, 7 differences between them of over 0.2 eV (0.61 on average) were 25% off, and 100% had the right sign. So rev-vdW-DF2 missed our pass mark (0.2 eV and 25%, with differences under 50% off and 85% right in sign). Trends between faces are barely tested. No measured case had a halogen, a precursor or a large ligand, or was on Mo or a compound.", "In all 26 whole reactions that were checked against tabulated enthalpies (of metal halides, carbonyls and RuO₄), all four methods put the way from the gaseous precursor to the film too far uphill, by a mean 1.6 to 1.9 eV a molecule (47% to 57% of the mean size). Their spread doesn't show this error, and how it's shared among the steps is unknown.", "A random 75 early fragments were searched again, about three times as hard and from another seed. In rev-vdW-DF2 that found a state over 0.1 eV lower (3% of a mean formation energy) in 6 of them, by at most 0.8 eV. The larger ones among them had had about 50 to 65 starts on PET-MAD, where later ones have 112."], "first_starts_that_became_something_else_on_PET-MAD": {"AlCl* + H*": 3, "AlH* + Cl*": 2}, "formation_energy_eV": {"reaction": "Al(solid) + HCl(g) → AlHCl*", "rev-vdW-DF2": -1.93, "r²SCAN+rVV10": -1.99, "optB88-vdW": -2.1, "RPBE": -1.55, "range": "0.55 eV, 29% of their mean size (0.17 eV without RPBE)", "signs": "agree"}, "in_rev-vdW-DF2": {"bonded": "Al to 2 Al and 1 Sc; H to 1 Sc", "bonds_to_the_slab_Å": {"Al1–Sc(s)": [2.67], "Al1–Al(s)": [2.69, 2.69], "H3–Sc(s)": [2.04]}, "own_bonds_Å": {"Al1–Cl2": 2.11, "Al1–H3": 1.68}, "bader_charge_e": -0.38, "bader_charges_e": {"Al1": 1.17, "Cl2": -0.81, "H3": -0.74}, "work_function_eV": {"clean": 4.43, "with_it": 4.88}, "d_band_centre_of_the_bonded_atoms_when_clean_eV": 1.95, "largest_move_of_a_slab_atom_Å": 0.11, "wavenumbers_cm-1": "42 51 133 152 194 443 538 1062 1463", "poses_and_their_eV_above_it_on_the_structures_mesh": [["Al to 2 Al and 1 Sc; H to 1 Sc", 0.0], ["Al to 2 Al and 1 Sc; H to 1 Sc", 0.04], ["Al to 2 Al and 1 Sc; Cl to 1 Sc", 0.11], ["Al to 3 Al; H to 1 Al and 1 Sc", 0.41]], "structure_Å": "Al1 0.00 0.00 1.98; Cl2 0.73 -0.43 3.91; H3 -1.45 0.84 1.89; Sc(s) -1.39 0.81 -0.15; Al(s) 1.55 0.88 -0.04; Al(s) 0.02 -1.77 -0.04"}, "run_times": ["a search for a fragment's poses with the learned potential PET-MAD (67 atoms): 131 s on 16 vCPUs (AMD EPYC).", "relaxations with a learned potential, and not DFT (67 atoms): 11 s on one shared H100.", "rev-vdW-DF2 relaxation of a slab, 6 runs (64 to 67 atoms): 17 to 110 s each on 16 vCPUs (AMD EPYC).", "rev-vdW-DF2 single point on a slab, with a search for lower electronic states, 3 runs (64 to 67 atoms): 14 to 185 s each on 16 vCPUs (AMD EPYC).", "r²SCAN+rVV10 single point on a slab, with a search for lower electronic states, 2 runs (64 to 67 atoms): 59 to 88 s each on 16 vCPUs (AMD EPYC).", "optB88-vdW single point on a slab, with a search for lower electronic states, 2 runs (64 to 67 atoms): 23 to 35 s each on 16 vCPUs (AMD EPYC).", "RPBE single point on a slab, with a search for lower electronic states, 2 runs (64 to 67 atoms): 12 to 22 s each on 16 vCPUs (AMD EPYC).", "rev-vdW-DF2 force constants of an adsorbate by finite differences in the DFT code (67 atoms): 163 s on 16 vCPUs (AMD EPYC)."]}